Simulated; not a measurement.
{"formula": "Cs2ZrI4Br2", "space_group": "C2/m", "property": "band gap", "method": {"name": "HSE06, without phonons or spin–orbit coupling, but for the values that name the coupling", "program": "dft", "known_error": "In our tests on 150 semiconductors to which it gave 1 to 4 eV, HSE06 missed the measured gap by 0.3 eV on average, and was up to about 1 eV too narrow in ionic ones."}, "notes": ["HSE06's band edges were sought on its k-mesh, at points where the ground state's bands lie at or near their edges, and where its own levels pointed to a narrower gap. So a place that symmetry doesn't fix is usually taken from those bands, and is only rough.", "The change that spin–orbit coupling makes to the gap is from HSE06 made self-consistent with it.", "In our tests on 16 gaps under 4 eV, HSE06 with the coupling was 0.2 eV narrower than measured on average, and it can be 1 eV narrower in an ionic crystal.", "Coordinates of k are in the reciprocal axes of the conventional cell."], "values": {"band_gap_eV": 2.87, "gap_type": "indirect, but nearly direct", "valence_top_at": "Γ", "conduction_bottom_at": "zone-boundary point k = (1, 0, −0.5)", "least_direct_gap_eV": 2.89, "least_direct_gap_at": "near k = (0.83, 0, 0.4)", "band_gap_with_spin_orbit_eV": 2.65, "least_direct_gap_with_spin_orbit_eV": 2.68}, "structure": {"cell": {"a": 13.493, "b": 8.147, "c": 6.642, "beta": 94.91}, "sites": [["Cs", "4i", 0.339, 0, 0.724], ["Zr", "2a", 0, 0, 0], ["I", "8j", 0.0947, 0.2502, 0.7779], ["Br", "4i", 0.1524, 0, 0.2686]], "relaxed_in": "r²SCAN+rVV10", "starting_structure": "a calculated one from the Alexandria database"}, "ground_state": {"method": "r²SCAN+rVV10", "program": "dft", "energy_above_hull_meV_per_atom": 24, "band_gap_eV": 2.25, "band_gap_with_spin_orbit_eV": 2.07, "magnetic_order": "none"}, "run_times": {"this_property": ["HSE06 single point with band energies, 2 runs (9 atoms): 20 s (12 k-points, bands at 2 k-points) and 36 s (36 k-points, bands at 5 k-points) on 16 vCPUs (Intel Xeon).", "HSE06+SOC single point with band energies (9 atoms, 12 k-points, bands at 2 k-points): 76 s on 16 vCPUs (Intel Xeon).", "Together these used 35 vCPU-minutes."]}}